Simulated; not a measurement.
{"series": "H that takes the H off one passivated site (at H106, a dangling bond on Ge, backed by two Si and one Ge) in a stack of SiO₂ on relaxed Si₀.₂₅Ge₀.₇₅(001), by that H", "what_changes": "that H", "about": "These values are gathered from the members' own records, and the series may have further members that aren't given here. A pair of members is compared in the methods that have both. The methods disagree on it if two put it in opposite orders, each by more than any stated margin, and it's otherwise too close to tell if one is within that margin. Signs are counted likewise. A percentage is null where the mean size is within the margin. Agreement between methods doesn't show that they're right.", "quantities": [{"quantity": "the barrier from the start, in eV", "methods_and_checks": ["Plane-wave PAW DFT, with waves that fade out about a cutoff of 510 eV and end at 561, the one k-point (¼, ¼, ¼) and 0.01 eV of Gaussian smearing. A learned potential proposed each route, and r²SCAN and HSE06 each relaxed its ends and its elastic band, unless a member's note says otherwise. The other hybrids are single points on HSE06's path, and the other functionals on r²SCAN's. Each member has its own lowest route, so the partner atoms can differ, as well as what the series changes. A route has a start and an end. Each is this route's own local minimum, with the reactants or the products side by side, and their lowest form can lie well under it. A site alone was relaxed once from the clean stack's structure, with no search for lower forms. Against 10 measured activation energies of H₂'s reaction with dangling bonds and of the H's loss, with zero-point terms, HSE06 was 0.35 eV off on average (16% of their size). That missed our marks, but beat predicting no change between like cases. The others' mean misses were: HISS 0.36 eV (17%), r²SCAN 0.39 eV (18%). At the Si and Ge of a channel, its barriers counted from H₂ in the gas were on average 0.33 eV too low (21%), and its energies to free an H atom 0.48 eV too high (18%). Some of the measured barriers count from H₂ dissolved in the oxide, which could move that first error by 0.1 eV (6%) either way. Those are all in Si, SiGe, SiC or SiO₂, and no other material's, passivant's or step's energy was checked. For SiO₂ on relaxed Si₀.₂₅Ge₀.₇₅(001), the HSE06 barrier for electrons from Si₀.₂₅Ge₀.₇₅ into amorphous SiO₂, as a mean over its interfaces, is 0.81 eV (26%) under one laboratory's measurement. On SiO₂ on relaxed Si₀.₂₅Ge₀.₇₅(001): The alloy's order has two planes of pure Ge and two of half Ge in turn, which a trend with depth will follow."], "members": [{"member": "H in a bond of the channel, with the charge +1", "note": "The step is Ge–H + H in a bond of the channel → bare Ge + H₂, in a cell of charge +1.", "HSE06": 1.11, "HISS": 1.39, "r²SCAN": 0.94}, {"member": "H in a bond of the channel, with the charge −1", "note": "The step is Ge–H + H in a bond of the channel → bare Ge + H₂, in a cell of charge −1. In HSE06 and r²SCAN H214 starts on Si97 alone, and not midway in a bond.", "HSE06": 0.45, "HISS": 0.58, "r²SCAN": 0.4}, {"member": "a proton on an anion", "note": "The step is Ge–H + H on an anion → bare Ge + H₂, in a cell of charge +1. In r²SCAN another route's start, with the reactants placed otherwise, lies 0.48 eV under this one's, so the barrier from there is that much higher.", "HSE06": 0.32, "HISS": 0.41, "r²SCAN": 0.24}], "agreement": {"margin": 0.05, "all methods": {"on_each_member's_sign": {"agree": 3, "disagree": 0}, "on_each_pair's_order": {"agree": 3, "disagree": 0}}, "HISS against HSE06": {"on_each_member's_sign": {"agree": 3, "disagree": 0}, "on_each_pair's_order": {"agree": 3, "disagree": 0}, "mean_difference": 0.167, "mean_absolute_difference_as_percent_of_the_mean_size": 26.6, "mean_absolute_difference_in_changes_between_members_as_percent_of_their_mean_size": 24.1}, "r²SCAN against HSE06": {"on_each_member's_sign": {"agree": 3, "disagree": 0}, "on_each_pair's_order": {"agree": 3, "disagree": 0}, "mean_difference": -0.1, "mean_absolute_difference_as_percent_of_the_mean_size": 16.0, "mean_absolute_difference_in_changes_between_members_as_percent_of_their_mean_size": 15.2}}}, {"quantity": "the reverse barrier, in eV", "methods_and_checks": ["Plane-wave PAW DFT, with waves that fade out about a cutoff of 510 eV and end at 561, the one k-point (¼, ¼, ¼) and 0.01 eV of Gaussian smearing. A learned potential proposed each route, and r²SCAN and HSE06 each relaxed its ends and its elastic band, unless a member's note says otherwise. The other hybrids are single points on HSE06's path, and the other functionals on r²SCAN's. Each member has its own lowest route, so the partner atoms can differ, as well as what the series changes. A route has a start and an end. Each is this route's own local minimum, with the reactants or the products side by side, and their lowest form can lie well under it. A site alone was relaxed once from the clean stack's structure, with no search for lower forms. Against 10 measured activation energies of H₂'s reaction with dangling bonds and of the H's loss, with zero-point terms, HSE06 was 0.35 eV off on average (16% of their size). That missed our marks, but beat predicting no change between like cases. The others' mean misses were: HISS 0.36 eV (17%), r²SCAN 0.39 eV (18%). At the Si and Ge of a channel, its barriers counted from H₂ in the gas were on average 0.33 eV too low (21%), and its energies to free an H atom 0.48 eV too high (18%). Some of the measured barriers count from H₂ dissolved in the oxide, which could move that first error by 0.1 eV (6%) either way. Those are all in Si, SiGe, SiC or SiO₂, and no other material's, passivant's or step's energy was checked. For SiO₂ on relaxed Si₀.₂₅Ge₀.₇₅(001), the HSE06 barrier for electrons from Si₀.₂₅Ge₀.₇₅ into amorphous SiO₂, as a mean over its interfaces, is 0.81 eV (26%) under one laboratory's measurement. On SiO₂ on relaxed Si₀.₂₅Ge₀.₇₅(001): The alloy's order has two planes of pure Ge and two of half Ge in turn, which a trend with depth will follow."], "members": [{"member": "H in a bond of the channel, with the charge +1", "note": "The step is Ge–H + H in a bond of the channel → bare Ge + H₂, in a cell of charge +1.", "HSE06": 0.44, "HISS": 0.63, "r²SCAN": 0.25}, {"member": "H in a bond of the channel, with the charge −1", "note": "The step is Ge–H + H in a bond of the channel → bare Ge + H₂, in a cell of charge −1. In HSE06 and r²SCAN H214 starts on Si97 alone, and not midway in a bond.", "HSE06": 0.86, "HISS": 0.92, "r²SCAN": 0.81}, {"member": "a proton on an anion", "note": "The step is Ge–H + H on an anion → bare Ge + H₂, in a cell of charge +1. In r²SCAN another route's start, with the reactants placed otherwise, lies 0.48 eV under this one's, so the barrier from there is that much higher.", "HSE06": 0.48, "HISS": 0.5, "r²SCAN": 0.51}], "agreement": {"margin": 0.05, "all methods": {"on_each_member's_sign": {"agree": 3, "disagree": 0}, "on_each_pair's_order": {"agree": 2, "disagree": 1}}, "HISS against HSE06": {"on_each_member's_sign": {"agree": 3, "disagree": 0}, "on_each_pair's_order": {"agree": 2, "disagree": 0, "too_close_to_tell": 1}, "mean_difference": 0.09, "mean_absolute_difference_as_percent_of_the_mean_size": 15.2, "mean_absolute_difference_in_changes_between_members_as_percent_of_their_mean_size": 40.5}, "r²SCAN against HSE06": {"on_each_member's_sign": {"agree": 3, "disagree": 0}, "on_each_pair's_order": {"agree": 2, "disagree": 0, "too_close_to_tell": 1}, "mean_difference": -0.07, "mean_absolute_difference_as_percent_of_the_mean_size": 15.2, "mean_absolute_difference_in_changes_between_members_as_percent_of_their_mean_size": 52.4}}}, {"quantity": "the reaction energy, in eV", "methods_and_checks": ["Plane-wave PAW DFT, with waves that fade out about a cutoff of 510 eV and end at 561, the one k-point (¼, ¼, ¼) and 0.01 eV of Gaussian smearing. A learned potential proposed each route, and r²SCAN and HSE06 each relaxed its ends and its elastic band, unless a member's note says otherwise. The other hybrids are single points on HSE06's path, and the other functionals on r²SCAN's. Each member has its own lowest route, so the partner atoms can differ, as well as what the series changes. A route has a start and an end. Each is this route's own local minimum, with the reactants or the products side by side, and their lowest form can lie well under it. A site alone was relaxed once from the clean stack's structure, with no search for lower forms. Against 10 measured activation energies of H₂'s reaction with dangling bonds and of the H's loss, with zero-point terms, HSE06 was 0.35 eV off on average (16% of their size). That missed our marks, but beat predicting no change between like cases. The others' mean misses were: HISS 0.36 eV (17%), r²SCAN 0.39 eV (18%). At the Si and Ge of a channel, its barriers counted from H₂ in the gas were on average 0.33 eV too low (21%), and its energies to free an H atom 0.48 eV too high (18%). Some of the measured barriers count from H₂ dissolved in the oxide, which could move that first error by 0.1 eV (6%) either way. Those are all in Si, SiGe, SiC or SiO₂, and no other material's, passivant's or step's energy was checked. For SiO₂ on relaxed Si₀.₂₅Ge₀.₇₅(001), the HSE06 barrier for electrons from Si₀.₂₅Ge₀.₇₅ into amorphous SiO₂, as a mean over its interfaces, is 0.81 eV (26%) under one laboratory's measurement. On SiO₂ on relaxed Si₀.₂₅Ge₀.₇₅(001): The alloy's order has two planes of pure Ge and two of half Ge in turn, which a trend with depth will follow."], "members": [{"member": "H in a bond of the channel, with the charge +1", "note": "The step is Ge–H + H in a bond of the channel → bare Ge + H₂, in a cell of charge +1.", "HSE06": 0.67, "HISS": 0.76, "r²SCAN": 0.69}, {"member": "H in a bond of the channel, with the charge −1", "note": "The step is Ge–H + H in a bond of the channel → bare Ge + H₂, in a cell of charge −1. In HSE06 and r²SCAN H214 starts on Si97 alone, and not midway in a bond.", "HSE06": -0.41, "HISS": -0.34, "r²SCAN": -0.4}, {"member": "a proton on an anion", "note": "The step is Ge–H + H on an anion → bare Ge + H₂, in a cell of charge +1. In r²SCAN another route's start, with the reactants placed otherwise, lies 0.48 eV under this one's, so the barrier from there is that much higher.", "HSE06": -0.15, "HISS": -0.09, "r²SCAN": -0.28}], "agreement": {"margin": 0.05, "all methods": {"on_each_member's_sign": {"agree": 3, "disagree": 0}, "on_each_pair's_order": {"agree": 3, "disagree": 0}}, "HISS against HSE06": {"on_each_member's_sign": {"agree": 3, "disagree": 0}, "on_each_pair's_order": {"agree": 3, "disagree": 0}, "mean_difference": 0.0733, "mean_absolute_difference_as_percent_of_the_mean_size": 17.9, "mean_absolute_difference_in_changes_between_members_as_percent_of_their_mean_size": 2.8}, "r²SCAN against HSE06": {"on_each_member's_sign": {"agree": 3, "disagree": 0}, "on_each_pair's_order": {"agree": 3, "disagree": 0}, "mean_difference": -0.0333, "mean_absolute_difference_as_percent_of_the_mean_size": 13.0, "mean_absolute_difference_in_changes_between_members_as_percent_of_their_mean_size": 13.9}}}]}